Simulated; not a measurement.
{"formula": "Ti6TaIr5", "space_group": "Cmmm", "property": "Mössbauer parameters", "of": {"nucleus": "193Ir"}, "method": {"name": "r²SCAN", "program": "dft", "known_error": "These runs use's own PAW data, which differ from the ground state's."}, "notes": ["Spin–orbit coupling is left out, which can move the gradients at and beside Ta and Ir. In our tests it moved some heavy elements' by next to nothing, and Bi's in Bi₂Se₃ by over half."], "caution": "Some of these results are doubtful; see the notes after them.", "values": {"sites": {"Ir1": {"isomer_shift_mm_per_s": 1.21, "quadrupole_splitting_mm_per_s": -3.13, "Vzz_1e21_V_per_m2": -20.3, "asymmetry": 0.07, "Vzz_axis": "along c"}, "Ir2": {"isomer_shift_mm_per_s": 1.61, "quadrupole_splitting_mm_per_s": 3.17, "Vzz_1e21_V_per_m2": 20.6, "asymmetry": 0.02, "Vzz_axis": "along c"}, "Ir3": {"isomer_shift_mm_per_s": 1.21, "quadrupole_splitting_mm_per_s": 0.37, "Vzz_1e21_V_per_m2": 2.41, "asymmetry": 0.05, "Vzz_axis": "along c"}}, "mean_isomer_shift_mm_per_s": 1.37}, "structure": {"cell": {"a": 4.326, "b": 12.977, "c": 6.457}, "sites": [["Ti", "4k", 0, 0, 0.2495], ["Ti", "8n", 0, 0.3328, 0.2475], ["Ta", "2b", 0.5, 0, 0], ["Ir", "2c", 0.5, 0, 0.5], ["Ir", "4i", 0, 0.1693, 0], ["Ir", "4j", 0, 0.1669, 0.5]], "relaxed_in": "r²SCAN", "starting_structure": "a calculated one from the Alexandria database"}, "ground_state": {"method": "r²SCAN", "program": "dft", "energy_above_hull_meV_per_atom": 26, "magnetic_order": "none"}, "notes_on_the_results": {"notes": ["The parameters are for atoms at rest. Velocities are for the γ ray of 73 keV. The splitting has the sign of eQVzz, for the ground level's tabulated quadrupole moment Q of +751 mb (Stone, IAEA, INDC(NDS)-0833, 2021). A site's number counts its element's sites in the structure's order.", "At Ir3, a coarser mesh of k-points changes the quadrupole splitting by 0.03 mm/s.", "By Löwdin's projections in the DFT code, Ir1's d orbitals hold 7.96 electrons, and dxy + dx²−y² − (dxz + dyz)/2 − dz² is −0.01, with z along the axis of Vzz; Ir2's d orbitals hold 7.95 electrons, and dxy + dx²−y² − (dxz + dyz)/2 − dz² is −0.08, with z along the axis of Vzz; Ir3's d orbitals hold 8.04 electrons, and dxy + dx²−y² − (dxz + dyz)/2 − dz² is −0.08, with z along the axis of Vzz. These counts move charge from anions to cations, so they compare only between sites with like neighbours, and to about 0.03 electron. A positive imbalance makes Vzz more positive, but uneven p orbitals, which aren't counted, often outweigh it.", "The isomer shift is against Ir metal, from the density at the nucleus by a straight line that is fitted to the measured shifts of 7 sites. So few sites make the known error itself unsure, and five of them are complex ions, which we calculated in salts of our own choice."]}, "run_times": {"this_property": ["r²SCAN single point with electric field gradients (12 atoms, 1,050 k-points): 2.6 min on 4 vCPUs (Intel Xeon).", "r²SCAN single point with electric field gradients on a coarser k-mesh as a check (12 atoms, 480 k-points): 56 s on 4 vCPUs (Intel Xeon).", "r²SCAN single point (12 atoms, 480 k-points): 87 s on 4 vCPUs (AMD EPYC).", "Together these used 20 vCPU-minutes."]}}